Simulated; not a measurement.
{"formula": "Na3LiAg4Cl8", "space_group": "R-3m", "property": "spin–orbit splittings at the band edges", "method": {"name": "r²SCAN with spin–orbit coupling", "program": "dft", "known_error": "In our tests on 11 semiconductors with no atom heavier than tellurium, r²SCAN's split-off energies were typically 5% under the measured ones (in Carrier and Wei, arXiv:cond-mat/0403409), while its gaps are usually too narrow, and its spin splittings have had only one test against measurement (Sakano et al., arXiv:1205.3005)."}, "notes": ["The bands, and so the gap, were made self-consistent with spin–orbit coupling, with no atom moved.", "The crystal has an inversion, which with time reversal keeps every level twofold, so no band's spins are split.", "The remaining notes are on the crystal's structure and ground state.", "r²SCAN puts Cu's and Ag's filled d levels too high, so such a compound's gap is typically 1 to 2 eV too narrow, and can close."], "values": {"r²SCAN_gap_without_the_coupling_eV": 3.07, "r²SCAN_gap_with_the_coupling_eV": 3.03, "valence_top_at": "Γ", "conduction_bottom_at": "Γ", "valence_spin_splitting_meV": 0, "valence_spin_splitting_coefficient_α_eV_Å": 0, "conduction_spin_splitting_meV": 0, "conduction_spin_splitting_coefficient_α_eV_Å": 0}, "structure": {"cell": {"a": 7.854, "c": 19.014}, "sites": [["Na", "9d", 0.5, 0, 0.5], ["Li", "3b", 0, 0, 0.5], ["Ag", "3a", 0, 0, 0], ["Ag", "9e", 0.5, 0, 0], ["Cl", "6c", 0, 0, 0.2502], ["Cl", "18h", 0.1627, 0.8373, 0.5815]], "relaxed_in": "r²SCAN", "starting_structure": "a calculated one from the Alexandria database"}, "ground_state": {"method": "r²SCAN", "program": "dft", "energy_above_hull_meV_per_atom": 18, "magnetic_order": "none"}, "notes_on_the_results": {"notes": ["Without the coupling, neither edge is a threefold level that lies clear of the other bands, so no split-off energy is given.", "The remaining notes are on the crystal's structure and ground state.", "The crystal's relaxation began in space group C2/m with 16 atoms in the primitive cell, and ended within 0.03 Å of the higher symmetry of space group R-3m."]}, "run_times": {"this_property": ["r²SCAN+SOC single point with band energies (16 atoms, 3×3×3 k-mesh, with a search for the band edges over many further k-points): 9 s on 16 vCPUs (Intel Xeon)."]}}